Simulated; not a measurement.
{"formula": "TlYMo2O8", "space_group": "P-3m1", "property": "orbital make-up of the electronic states", "method": {"name": "r²SCAN, with Löwdin's projections of the states", "program": "our DFT code", "known_error": "In our tests on 61 crystals, our DFT code and VASP agreed within 0.05 eV on a centre and 1 point on a share nine times in ten, but another choice of orbitals often changes a share by 10 to 60% of itself, and typically moves a centre by 0.1 eV, or by 0.3 for an early metal's d and 0.7 for a metal's p."}, "notes": ["Our DFT code projects the states on free atoms' orbitals, made orthogonal by Löwdin's method, and our own script averages over energy, so counts and shares are approximate.", "A shell's centre is the mean energy of the middle 80% of its filled states, over all its element's atoms, and its marks are the means around their 10% and 90% points. Its count includes its share of the bonds, so a formally empty shell has one too.", "What a shell has below the lowest energy that is counted, as in the 2s bands of N, O and F, is left out, so its count can be short.", "Energies are from the valence-band top, and states are counted down to −12 eV, or −17 for Tl 6s. A shell may have gaps between its marks, so its centre is a mean and needn't be a level. Weight in a distant band can pull a mark far out, and the centre too.", "The shares of the highest filled and the lowest empty state are means over any states that are degenerate with them. Those within 0.3 eV can differ, since a flatter band nearby can outweigh that state.", "The rest of the states lies in shells that aren't named, such as most elements' outer s, or in no orbital, as between the atoms. Most metals' empty p shells aren't projected on, so their neighbours' counts and shares take in part of that weight.", "The d shell of Y is wide enough to take in part of the neighbours' states, so its weight in the filled states can be too high.", "These states are calculated without spin–orbit coupling, which would split Tl 6p.", "The remaining notes are on the crystal's structure and ground state.", "In a wide-gap oxide of Ti, V, Nb, Ta, Mo or W, the gap in r²SCAN is typically 0 to 15% below the measured edge of absorption, by our tests."], "caution": "The crystal's structure or ground state is in some doubt; see the notes after the results.", "values": {"filled_shells": {"Tl 6s": {"electrons_per_atom": 1.9, "centre_eV": -1.88, "lower_mark_eV": -4.4, "upper_mark_eV": -0.2}, "Tl 6p": {"electrons_per_atom": 0.4, "centre_eV": -2.39, "lower_mark_eV": -3.9, "upper_mark_eV": -0.9}, "Y 4d": {"electrons_per_atom": 1.1, "centre_eV": -2.73, "lower_mark_eV": -4.1, "upper_mark_eV": -1.0}, "Mo 4d": {"electrons_per_atom": 3.4, "centre_eV": -3.5, "lower_mark_eV": -4.1, "upper_mark_eV": -2.6}, "O 2p": {"electrons_per_atom": 4.8, "centre_eV": -1.78, "lower_mark_eV": -3.8, "upper_mark_eV": -0.4}}, "shares_within_0.3_eV_of_the_valence_band_top_percent": {"O 2p": 77, "Tl 6s": 19, "Mo 4d": 1, "the rest": 2}, "shares_within_0.3_eV_of_the_conduction_band_bottom_percent": {"Mo 4d": 52, "O 2p": 26, "Y 4d": 15, "Tl 6p": 3, "the rest": 3}, "shares_of_the_highest_filled_state_percent": {"O 2p": 67, "Tl 6s": 29, "the rest": 3}, "shares_of_the_lowest_empty_state_percent": {"Mo 4d": 53, "O 2p": 21, "Y 4d": 17, "Tl 6p": 7, "the rest": 2}}, "structure": {"cell": {"a": 5.976, "c": 7.553}, "sites": [["Tl", "1a", 0, 0, 0], ["Y", "1b", 0, 0, 0.5], ["Mo", "2d", "1/3", "2/3", 0.2399], ["O", "2d", "1/3", "2/3", 1.0122], ["O", "6i", 0.1705, 0.8295, 0.3167]], "relaxed_in": "r²SCAN", "starting_structure": "a calculated one from the Open Quantum Materials Database"}, "ground_state": {"method": "r²SCAN", "program": "our DFT code", "energy_above_hull_meV_per_atom": 20, "magnetic_order": "none"}, "notes_on_the_results": {"notes": ["The remaining notes are on the crystal's structure and ground state.", "The crystal lies 20 meV per atom above another structure of this formula, one built by analogy with a form of TlNdMo₂O₈, in space group P4/nnc."]}, "run_times": {"this_property": ["Our DFT code, r²SCAN single point with density of states (12 atoms, 100 k-points, 968-point k-mesh for the density of states): 19 s on 16 vCPUs (Intel Xeon)."]}}